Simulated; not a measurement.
{"formula": "CsKNaI3", "space_group": "P2_1/m", "property": "relaxed structure and formation energy", "method": {"name": "r²SCAN+rVV10", "program": "our DFT code"}, "notes": ["A learned potential took the relaxation's first steps, and DFT finished it. No distortion of lower symmetry was looked for, except any that an order of spins or orbitals brings, so the crystal may be unstable against one.", "The values with spin–orbit coupling rest on a further run, with no atom moved. All the others leave it out. In our tests on six compounds, our DFT code and VASP differed by 0.01 eV per atom on average in the coupling's effect on the formation energy.", "The hull is built from a list of measured and predicted phases of these elements, in the same method. Most of those were relaxed by a learned potential and then loosely by DFT, which in a few left the potential's cell as it was.", "A label such as I1 counts that element's sites, in the structure's order.", "The formation energy is relative to bcc Cs, bcc K, bcc Na and solid I₂.", "Our list of phases has no other structure of this formula, so none was compared.", "The gap of a halide in r²SCAN+rVV10 is typically 25 to 35% too narrow, by our tests.", "With spin–orbit coupling a gap in r²SCAN+rVV10 is usually too narrow, so it needn't be nearer the real one than the gap without."], "structure": {"cell": {"a": 9.357, "b": 5.411, "c": 11.116, "beta": 108.52}, "sites": [["Cs", "2e", 0.2254, 0.25, 0.2573], ["K", "2e", 0.6787, 0.25, 0.1211], ["Na", "2e", 0.1502, 0.25, 0.6292], ["I", "2e", 0.085, 0.25, 0.8809], ["I", "2e", 0.5126, 0.25, 0.7988], ["I", "2e", 0.7983, 0.25, 0.4771]], "relaxed_in": "r²SCAN+rVV10", "before_relaxation": {"source": "a calculated one from the Alexandria database", "space_group": "P2_1/m", "cell": {"a": 9.902, "b": 5.419, "c": 11.573, "beta": 108.82}, "sites": [["Cs", "2e", 0.2214, 0.25, 0.2415], ["K", "2e", 0.6739, 0.25, 0.1222], ["Na", "2e", 0.1435, 0.25, 0.6232], ["I", "2e", 0.0895, 0.25, 0.8713], ["I", "2e", 0.5146, 0.25, 0.8049], ["I", "2e", 0.8029, 0.25, 0.4805]]}}, "values": {"formation_energy_eV_per_atom": -1.595, "energy_above_hull_meV_per_atom": 60, "cohesive_energy_eV_per_atom": 2.79, "band_gap_eV": 4.13, "gap_is_direct": true, "least_direct_gap_eV": 4.13, "density_g_per_cm3": 3.58, "volume_Å3_per_atom": 44.47, "magnetic_order": "none", "formation_energy_with_spin_orbit_eV_per_atom": -1.581, "band_gap_with_spin_orbit_eV": 3.87, "least_direct_gap_with_spin_orbit_eV": 3.87, "dimensions_of_bonding": 3, "is_polar": false, "nearest_neighbours_Å": {"Na–I": 3.05, "K–I": 3.42, "Cs–I": 3.83}, "neighbours": {"Cs": "7 I at 3.83 to 4.06 Å", "K": "6 I at 3.42 to 3.75 Å [KI₆ octahedron, angles 75 to 101°]", "Na": "5 I (3 at 3.05, 1 at 3.19 and 1 at 3.32 Å) [NaI₅ trigonal bipyramid]", "I1": "1 Na at 3.05 Å, 2 K at 3.50 Å and 3 Cs (2 at 3.91 and 1 at 3.97 Å)", "I2": "1 Na at 3.32 Å, 3 K (1 at 3.42 and 2 at 3.51 Å) and 2 Cs at 3.83 Å", "I3": "3 Na (2 at 3.05 and 1 at 3.19 Å), 1 K at 3.75 Å and 2 Cs at 4.06 Å"}, "shortest_distances_of_other_pairs_Å": {"K–Na": 3.84}, "lowest_mixture_of_other_formulas": [{"formula": "CsI", "space_group": "Pm-3m", "share_of_atoms": 0.333, "formation_energy_eV_per_atom": -1.802, "structure_is_from": "the Materials Project"}, {"formula": "KI", "space_group": "Fm-3m", "share_of_atoms": 0.333, "formation_energy_eV_per_atom": -1.693, "structure_is_from": "the Materials Project"}, {"formula": "NaI", "space_group": "Fm-3m", "share_of_atoms": 0.333, "formation_energy_eV_per_atom": -1.472, "structure_is_from": "the Materials Project"}], "energy_above_that_mixture_meV_per_atom": 60}, "notes_on_the_results": {"notes": ["Through its 5 I, Na shares edges with 2 Na, and corners with 2 Na (Na–I–Na 125°). That count leaves out Cs and K.", "No moments survive from a start with parallel spins.", "The band gap is direct, at Γ."], "on_the_method": {"known_error": "On compounds with a large volume per atom in our tests, it missed measured formation enthalpies by 0.06 eV per atom and volumes by 1.7% on average. Its competing phases and elements may have used any of our builds. Put on one zero, their energies agreed within 0.13 meV per atom in nine of ten, but about one magnetic run in fifty ended in another state."}}, "run_times": {"relaxation_and_ground_state": ["The learned potential PET-MAD, first guess at the structure, which DFT may not use (12 atoms): 11 s on 4 vCPUs (AMD EPYC).", "Our DFT code, r²SCAN+rVV10 single point, 2 runs (12 atoms): 12 s (12 k-points) and 39 s (24 k-points, spin-polarised) on 4 vCPUs (Intel Xeon).", "Our DFT code, r²SCAN+rVV10 relaxation, 2 runs (12 atoms): 14 s (72 k-points, 2 steps) and 24 s (24 k-points, 7 steps) on 16 vCPUs (Intel Xeon).", "Our DFT code, r²SCAN+rVV10 single point with band energies (12 atoms, 24 k-points, bands at 60 k-points): 19 s on 16 vCPUs (Intel Xeon).", "Our DFT code, r²SCAN+rVV10 single point with band energies (12 atoms, 24 k-points, bands at 11 k-points): 25 s on 4 vCPUs (Intel Xeon).", "Our DFT code, r²SCAN+rVV10+SOC single point with band energies, 2 runs (12 atoms, 12 k-points): 17 s (bands at 12 k-points) and 19 s (with a search for the band edges over many further k-points) on 16 vCPUs (Intel Xeon).", "Together these used 31 vCPU-minutes."]}}